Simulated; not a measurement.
{"formula": "Cr2GaN", "space_group": "P6_3/mmc", "property": "phonon-limited electrical resistivity", "method": {"name": "An attempt at harmonic phonons and their coupling to each spin's electrons by linear response in PBEsol, without spin–orbit coupling, and then at the Boltzmann equation with the spins held as they came out, whose result our own script scales to the converged plasma energies", "program": "dft"}, "notes": ["Magnons and disorder of the spins are left out. They add to the resistivity and mix the two spins' currents, the more so the nearer the ordering temperature is, which isn't calculated here.", "These numbers are for spins that are held in order, which can itself make directions differ. If the real crystal orders only below 300 K, or not at all, then at 300 K its current isn't polarised, and any disordered moments may scatter more than the phonons do.", "It's in PBEsol since we don't run r²SCAN's linear response on magnets.", "The remaining notes are on the crystal's structure and ground state.", "r²SCAN can give a metal moments that are too large, or that the real one lacks, and can choose the wrong order."], "caution": "Some of these results are doubtful; see the notes after them.", "values": {"resistivity_300K_microohm_cm": null}, "structure": {"cell": {"a": 2.881, "c": 12.941}, "sites": [["Cr", "4f", "1/3", "2/3", 0.5898], ["Ga", "2c", "1/3", "2/3", 0.25], ["N", "2a", 0, 0, 0]], "relaxed_in": "r²SCAN", "starting_structure": "a calculated one from the Materials Project"}, "measured": ["The measured Néel temperature is 170 K, for a spin-density wave (quoted by Ma et al., 2019)."], "ground_state": {"method": "r²SCAN", "program": "dft", "energy_above_hull_meV_per_atom": 32, "magnetic_order": "antiferromagnetic"}, "notes_on_the_results": {"notes": ["No value is given. PBEsol loses or turns 44% of its moments, so the response would be of another state than the ground state's. Either state may be the real one.", "The run's numbers follow all the same. They may be far off.", "The DFT code relaxed the crystal again in PBEsol, starting from the ground state's magnetic order, where its volume is 7.2% smaller. The moments within its atoms' spheres are 44% below the ground state's. Linear response gave its harmonic phonons and their coupling to each spin's electrons, on a mesh that stands for a supercell 11 Å wide.", "With the spins held as they came out, the Boltzmann equation gives a perfect crystal 151 μΩ cm from phonons at 300 K, as the inverse of its mean conductivity. Its principal values are 119, 133 and 250. The mean free path, weighted by the current, is 1.29 nm. That is so short that a real crystal's resistivity would begin to saturate.", "Carriers, in PBEsol: those of each spin have a plasma energy of 1.62 eV and 0.32 states per eV per atom, with λ = 0.73 and λ_tr = 0.75. λ_tr counts each collision by how much it turns the current.", "The two spins conduct alike along every direction, so the current isn't polarised.", "By Drude's formula, the resistivity is scaled from the plasma energies on the Fermi surface's mesh to the converged ones. On half as many points along each axis of that mesh, it differs by up to 3%. For any spin that carries much of the current, the full mesh's density of states is within 3% of the converged one. The phonons' own mesh wasn't refined. At q = (0, 0, 0.5), q = (0, 0.26, 0.5), q = (0.49, 0.01, 0.5) and q = (0.49, −0.24, 0.5) in the reciprocal axes of the cell that is given, where a distortion would double the magnetic cell, the phonons are merely interpolated, so an instability there could be missed.", "The remaining notes are on the crystal's structure and ground state.", "In its magnetic order, a distortion strains the crystal by up to 3.0% and shifts atoms by up to 0.06 Å, which is averaged out in the structure that is given."], "on_the_method": {"known_error": "It leaves out magnons and disorder of the spins, and in our tests it gave 0.24 to 0.79 times the measured resistivities of seven magnets that are ordered at 300 K, and Fe's current a polarisation of 21%, against 77% measured in a film (arXiv:2412.20531). Those runs had passed the checks that this one failed."}}, "run_times": {"this_property": ["PBEsol single point (16 atoms, 48 k-points, spin-polarised): 14 s on 4 vCPUs (Intel Xeon).", "PBEsol single point (16 atoms, 528 k-points, spin-polarised): 14 s on 16 vCPUs (AMD EPYC).", "PBEsol relaxation (16 atoms, 216 k-points, spin-polarised, 9 steps): 16 s on 16 vCPUs (AMD EPYC).", "PBEsol DFPT electron–phonon coupling with its ground state and Boltzmann resistivity (16 atoms, 216 k-points, 8-point q-mesh, 4,096-point fine k- and q-mesh, spin-polarised): 91 min on 60 vCPUs (Intel Xeon).", "Together these used 91 vCPU-hours."]}}